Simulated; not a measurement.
{"formula": "ZrOTe", "space_group": "P4/nmm", "property": "point defect", "of": {"defect": "Co on Zr's site"}, "method": {"name": "HSE06 supercell at one k-point, with the atoms held where r²SCAN+rVV10 left them after a search in PBEsol, and corrected for its size", "program": "VASP 6.6.1, with our DFT code for the band gap and the permittivities, and pydefect 0.10.1 for the correction", "known_error": "Twelve levels of V to Ni in five semiconductors, none an oxide or halide, lay 0.2 eV too near the valence band on average and up to 0.75."}, "notes": ["Charges from +1 to −3 were calculated, in a supercell of 48 atoms whose images lie 10.3 Å apart. There, at one mean-value k-point, away from Γ, VASP relaxed 28 defect structures with PBEsol, and then, with r²SCAN+rVV10, the best at each charge that the defect held. A relaxation stops, often at its first step in the second functional, once it is predicted to gain under 4 meV more in the first or 8 meV in the second, and that gain is counted. One that runs out of steps may have up to 50 meV left. The size correction (after Kumagai and Oba) uses a static permittivity of 11 to 24 by axis.", "Where Co has a partly filled d or f shell, its levels are less sure, since its structures and spins come from semilocal functionals, and a hybrid too can misplace such a shell.", "Only the nearest neighbours are listed, so longer bonds may be left out.", "The remaining notes are on the crystal's structure and ground state.", "With spin–orbit coupling a gap in r²SCAN+rVV10 is usually too narrow, so it needn't be nearer the real one than the gap without."], "caution": "Some of these results are doubtful; see the notes after them.", "structure": {"origin_choice": 2, "cell": {"a": 3.646, "c": 8.987}, "sites": [["Zr", "2c", 0.25, 0.25, 0.1334], ["O", "2a", 0.75, 0.25, 0], ["Te", "2c", 0.25, 0.25, 0.6818]], "relaxed_in": "r²SCAN+rVV10", "starting_structure": "a calculated one from the Alexandria database"}, "values": {"host_band_gap_eV": 1.29, "stable_charges": null, "transition_levels": [{"charges": "0/-1", "above_valence_band_eV": 0.34, "below_conduction_band_eV": 0.95}, {"charges": "-1/-2", "above_valence_band_eV": null, "below_conduction_band_eV": null}]}, "ground_state": {"method": "r²SCAN+rVV10", "program": "our DFT code", "energy_above_hull_meV_per_atom": 21, "magnetic_order": "none"}, "notes_on_the_results": {"notes": ["VASP then ran HSE06 on four of the defect's structures and on the perfect cell, with the atoms held. Those are the states that were stable in r²SCAN or might become so, with any other spin that lay lowest in PBEsol but that neither of the two could hold, and the hybrid hasn't tested any other charge. The valence-band top is the perfect cell's highest level, moved by r²SCAN's step from its k-point to the true top, and the gap of 1.3 eV is HSE06's by our DFT code. These values leave out spin–orbit coupling, which narrows the ground state's gap by 0.23 eV.", "The study in r²SCAN has these doubts. At a charge of −2 the search missed a lower structure, that of the next charge, so its energy and levels aren't settled. That charge may be the lowest in mid-gap, so the energy there isn't settled. The hybrid ran only on its structures, so a level beside a charge of −2 isn't settled here either.", "As the Fermi level rises through the gap, the defect's charge seems to go from 0 to −1, then −2. (0/−1) lies 0.34 eV above the valence-band top and 0.95 eV below the conduction-band bottom. (−1/−2) isn't settled, and came out 0.73 eV above the valence-band top and 0.56 eV below the conduction-band bottom. No positive state was found to be stable in the gap.", "Counting from the valence-band top, the study from r²SCAN+rVV10's energies, in the same gap, has (0/−1) at 0.35 eV; (−1/−2) at 0.56 eV; (−2/−3) at 0.99 eV. Not all of that study's levels are settled.", "At a charge of −1, with four unpaired electrons and 74% of the atoms' spin on one Co, it has 4 O at 2.15 Å and 4 Te at 3.12 Å, where Zr had 4 O at 2.18 Å and 4 Te at 3.07 Å. At a charge of −2, with three unpaired electrons and 90% of the atoms' spin on one Co, it has 4 O at 2.12 to 2.84 Å and 3 Te at 2.62 to 2.89 Å, where Zr had 4 O at 2.18 Å and 4 Te at 3.07 Å (of which 1 Te is now 3.59 Å away), and lies 0.6 Å off the site. At a charge of 0, with three unpaired electrons and 91% of the atoms' spin on one Co, it has 4 O at 2.10 to 2.49 Å and 3 Te at 2.69 to 2.94 Å, where Zr had 4 O at 2.18 Å and 4 Te at 3.07 Å (of which 1 Te is now 3.68 Å away), and one Te atom has moved 1.2 Å off its site.", "At a charge of −1 a carrier has a wide orbital, which in so small a cell gains up to 0.14 eV too much by exchange with itself, so it may be bound that much less.", "The remaining notes are on the crystal's structure and ground state.", "At its size, the gap in r²SCAN+rVV10 is typically 20 to 40% too narrow, by our tests, and can be under half the real one."]}, "run_times": {"this_property": ["Our DFT code, r²SCAN single point, 2 runs (6 atoms): 6 s (100 k-points) and 6 s (294 k-points) on 4 vCPUs (AMD EPYC).", "Our DFT code, r²SCAN single point with band energies, 2 runs (6 atoms, 196 k-points): 7 s (bands at 17 k-points) and 11 s (bands at 123 k-points) on 4 vCPUs (AMD EPYC).", "Our DFT code, HSE06 single point with band energies (6 atoms, 128 k-points, bands at 2 k-points): 37 s on 16 vCPUs (Intel Xeon).", "Our DFT code, r²SCAN single point with band energies (6 atoms, 144 k-points, bands at 4 k-points): 7 s on 4 vCPUs (Intel Xeon).", "Our DFT code, r²SCAN DFPT Γ-point phonons, permittivity and Born charges with their ground state (6 atoms, 196 k-points, 1,176-point k-mesh for the density and further k-points of its own for the field's response): 56 s on 16 vCPUs (Intel Xeon).", "pydefect, finite-size charge corrections, 35 runs: 2 to 4 s each on 4 vCPUs, summing to 77 s.", "Its runs, timed or not, include those on the perfect crystal, and the semilocal search for the defect's structures."]}}